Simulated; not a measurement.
{"formula": "LaMn2Ir3", "space_group": "P6/mmm", "property": "magnetic moments under pressure", "method": {"name": "r²SCAN, from cells of slightly less and more volume with the shape and atoms relaxed, at 0 K", "program": "dft", "known_error": "In our tests of r²SCAN on three strongly magnetic metals, the net moment's fall with pressure was within 12% of the measured one in two of them, but three times too small in YFe₂, and in 29 crystals whose d ln m/d ln V was 1 or more, another meta-GGA found no magnetic order in half, and typically differed by a factor of two in the rest."}, "notes": ["r²SCAN can give V, Cr or Mn moments that are too large, or that the real metal lacks, and may then make it far too soft. In one test, on ten metals in which a third or more of the atoms were of those elements and had at least 1 μB, three bulk moduli were 24 to 43% below the measured ones, and the rest within 18%.", "The values leave out spin–orbit coupling.", "The remaining notes are on the crystal's structure and ground state.", "r²SCAN can give a metal moments that are too large, or that the real one lacks, and can choose the wrong order.", "r²SCAN's large moments on Mn made several metals' volumes over 5% too large in our tests."], "values": {"log_moment_slope_with_log_volume": 0.79, "hydrostatic_bulk_modulus_GPa": 166}, "structure": {"cell": {"a": 5.478, "c": 4.036}, "sites": [["La", "1a", 0, 0, 0], ["Mn", "2c", "1/3", "2/3", 0], ["Ir", "3g", 0.5, 0, 0.5]], "relaxed_in": "r²SCAN", "starting_structure": "a calculated one from the Alexandria database"}, "ground_state": {"method": "r²SCAN", "program": "dft", "energy_above_hull_meV_per_atom": 55, "magnetic_order": "ferromagnetic"}, "notes_on_the_results": {"notes": ["With 2% less and more volume (steps of 0.02 in ln V), and the shape and atoms relaxed, in the same magnetic order, the pressure changes by +3.46 and −3.17 GPa, which is a bulk modulus of 166 GPa. Each 1% of volume changes a by 0.39% and c by 0.22%.", "The integral of the spin density's size, which is 1.37 μB per atom, changes by −1.61% when squeezed and by +1.53% when stretched, so d ln m/d ln V is 0.79. The net moment changes by −0.111 and +0.098 μB per formula unit."]}, "run_times": {"this_property": ["r²SCAN relaxation in a fixed cell, 5 runs (6 atoms, 972 k-points, spin-polarised, 1 step): 7 to 11 s each on 16 vCPUs (AMD EPYC), summing to 42 s."]}}